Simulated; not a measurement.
{"material": "PtSTe on ZrSSe", "family": "stacked monolayers of transition-metal dichalcogenides", "design": {"first": "ZrSSe", "second": "PtSTe"}, "what": "The band offsets of one monolayer on another. The barrier for an electron is the second sheet's conduction edge less the first's, and for a hole the first's valence edge less the second's. Where a sheet's two faces are of different elements, the one named last faces the other sheet. A polar sheet's free structure may be given either way up. No sheet's stability was tested. Structures are Cartesian, in Å.", "method": "Each free sheet is relaxed in r²SCAN+rVV10 within its structure type, after a rough relaxation in PBEsol. Its band edges against the vacuum are HSE06's, with r²SCAN's shift by spin–orbit coupling. A slightly strained common cell, relaxed in r²SCAN+rVV10, adds the dipole that joining makes. It stands for a twisted or incommensurate stack, on which the spacing and binding depend. The sheets' mixing of states and screening of each other are left out, as are excitons, and an alloy is one ordered cell. All is in VASP, without spin polarisation.", "check_against_measurements": {"summary": "Five measured barriers for electrons, all between dichalcogenides of Mo, W or Pt, were missed by 0.07 eV on average, and the difference between two that share a sheet by 0.13 eV, against 0.29 for predicting no change. Three are differences of excitons' energies that neglect their binding, so are probably too small (Baranowski 2017, Catanzaro 2023, Zhao 2024), one is converted from a valence offset (Li 2021, with Goryca 2019's gaps), and the only one from tunnelling spectra was missed by 0.26 eV (Zhang 2025). No polar sheet, no sheet of Zr, Hf or Pd, and no gap or binding energy was checked.", "properties": {"barrier for electrons": {"bar": "missed, with only five measured junctions and four independent changes, where it asks for six of each (their error in a change was 0.13 eV, against 0.29 for predicting none)", "least_change_taken_as_resolved": "0.3 eV"}}, "failed": {"barrier for holes": "an error in a change of 1.12 eV, against a bar of 0.35 and 1.07 for predicting no change, mostly through three doubtful measurements among nine"}}, "caution": "Some of these results are doubtful; see the notes after them.", "first": {"name": "ZrSSe", "formula": "ZrSeS", "structure_type": "octahedra, like CdI₂", "edges_against_the_facing_vacuum_eV": {"r2SCAN": {"valence": -6.253, "conduction": -5.174}, "HSE06": {"valence": -6.505, "conduction": -5.016}, "HSE06_with_spin_orbit_shift": {"valence": -6.389, "conduction": -5.012}}, "edges_in_this_cell's_zone": ["Γ", "M"], "gap_eV": 1.376, "least_direct_gap_eV": 1.981, "vacuum_rise_from_far_to_facing_side_eV": 0.084, "before_relaxing": {"symbols": ["S", "Zr", "Se"], "cell": [[3.6751, 0.0, 0.0], [-1.83755, 3.18273, 0.0], [0.0, 0.0, 17.151943]], "positions": [[-0.0, 2.12182, 7.0], [0.0, 0.0, 8.450097], [1.83755, 1.06091, 10.151943]]}, "relaxed": {"symbols": ["S", "Zr", "Se"], "cell": [[3.73564, 0.0, 0.0], [-1.86782, 3.235159, 0.0], [0.0, 0.0, 17.006284]], "positions": [[-0.0, 2.156773, 7.0], [-0.0, 0.0, 8.38677], [1.86782, 1.078386, 10.006284]]}}, "second": {"name": "PtSTe", "formula": "PtTeS", "structure_type": "octahedra, like CdI₂", "edges_against_the_facing_vacuum_eV": {"r2SCAN": {"valence": -4.989, "conduction": -3.911}, "HSE06": {"valence": -5.158, "conduction": -3.717}, "HSE06_with_spin_orbit_shift": {"valence": -4.976, "conduction": -3.746}}, "edges_in_this_cell's_zone": ["Γ", "K"], "gap_eV": 1.23, "least_direct_gap_eV": 1.786, "vacuum_rise_from_far_to_facing_side_eV": -1.621, "before_relaxing": {"symbols": ["S", "Pt", "Te"], "cell": [[3.4463, 0.0, 0.0], [-1.72315, 2.984583, 0.0], [0.0, 0.0, 17.243592]], "positions": [[-0.0, 1.989722, 7.0], [0.0, 0.0, 8.359818], [1.72315, 0.994861, 10.243592]]}, "relaxed": {"symbols": ["S", "Pt", "Te"], "cell": [[3.755893, 0.0, 0.0], [-1.877947, 3.252699, 0.0], [0.0, 0.0, 16.6527]], "positions": [[-0.0, 2.168466, 7.0], [-0.0, 0.0, 8.208981], [1.877947, 1.084233, 9.6527]]}}, "alignment": "type II or III, which this method doesn't settle. In the free sheets the conduction edge of ZrSSe is 0.04 eV below the valence edge of PtSTe, and with the dipole it is 0.26 eV above", "barriers_from_first_into_second_eV": {"electron": 0.967, "hole": -1.114}, "stack": {"principal_strains": [[0.0027, 0.0027], [-0.0027, -0.0027]], "spacing_A": 3.597, "rigid_binding_meV_per_A2": 15.01, "rise_of_second_sheet_by_the_dipole_eV": -0.299, "before_relaxing": {"symbols": ["S", "Zr", "Se", "S", "Zr", "Se", "S", "Zr", "Se", "S", "Zr", "Se", "S", "Zr", "Se", "S", "Zr", "Se", "S", "Zr", "Se", "S", "Pt", "Te", "S", "Pt", "Te", "S", "Pt", "Te", "S", "Pt", "Te", "S", "Pt", "Te", "S", "Pt", "Te", "S", "Pt", "Te"], "cell": [[9.910402, 0.0, 0.0], [-4.955201, 8.582661, 0.0], [0.0, 0.0, 23.087984]], "positions": [[4.247315, 0.817396, 7.0], [6.370973, 1.226094, 8.38677], [4.955202, 2.860887, 10.006284], [3.539429, 4.49568, 7.0], [5.663087, 4.904378, 8.38677], [4.247316, 6.53917, 10.006284], [0.707886, 2.043491, 7.0], [2.831544, 2.452189, 8.38677], [1.415772, 4.086982, 10.006284], [2.831543, 8.173963, 7.0], [0.0, 0.0, 8.38677], [8.494631, 1.634793, 10.006284], [-0.0, 5.721774, 7.0], [2.123658, 6.130472, 8.38677], [0.707886, 7.765265, 10.006284], [7.078859, 3.269585, 7.0], [-0.707886, 3.678283, 8.38677], [-2.123657, 5.313076, 10.006284], [-3.53943, 6.947868, 7.0], [-1.415772, 7.356567, 8.38677], [2.123658, 0.408698, 10.006284], [5.973087, 0.987397, 16.087984], [7.388859, 2.622189, 14.879003], [5.265201, 3.030887, 13.435284], [3.141543, 3.439585, 16.087984], [4.557315, 5.074378, 14.879003], [2.433657, 5.483076, 13.435284], [-2.521544, 8.343963, 16.087984], [3.849429, 1.396094, 14.879003], [1.725771, 1.804793, 13.435284], [0.31, 5.891774, 16.087984], [1.725772, 7.526567, 14.879003], [-0.397886, 7.935265, 13.435284], [-0.397886, 2.213491, 16.087984], [1.017886, 3.848283, 14.879003], [-1.105772, 4.256982, 13.435284], [3.849429, 7.117869, 16.087984], [0.31, 0.17, 14.879003], [8.096744, 0.578699, 13.435284], [6.680973, 4.66568, 16.087984], [-1.813658, 6.300472, 14.879003], [5.973087, 6.709171, 13.435284]]}, "relaxed": {"symbols": ["S", "Zr", "Se", "S", "Zr", "Se", "S", "Zr", "Se", "S", "Zr", "Se", "S", "Zr", "Se", "S", "Zr", "Se", "S", "Zr", "Se", "S", "Pt", "Te", "S", "Pt", "Te", "S", "Pt", "Te", "S", "Pt", "Te", "S", "Pt", "Te", "S", "Pt", "Te", "S", "Pt", "Te"], "cell": [[9.910402, 0.0, 0.0], [-4.955201, 8.582661, 0.0], [0.0, 0.0, 23.261399]], "positions": [[4.24674, 0.814936, 7.000694], [6.370417, 1.223543, 8.379869], [4.952121, 2.859097, 9.982851], [3.537178, 4.496998, 7.000831], [5.665829, 4.905591, 8.380582], [4.245738, 6.539871, 10.00453], [0.708398, 2.043589, 7.000599], [2.829365, 2.454092, 8.379472], [1.413673, 4.084913, 10.004855], [2.833927, 8.173025, 7.000277], [-0.00017, -0.000604, 8.381314], [8.496634, 1.639848, 9.996783], [-2.7e-05, 5.721194, 7.002301], [2.124972, 6.128765, 8.37753], [0.714098, 7.764213, 9.99672], [7.079735, 3.271539, 7.000922], [-0.709298, 3.677836, 8.377222], [-2.126164, 5.316415, 10.001905], [-3.539904, 6.948489, 7.0], [-1.415797, 7.35866, 8.379104], [2.124516, 0.404284, 10.002125], [5.973295, 0.986448, 16.261399], [7.391415, 2.62107, 15.047623], [5.267572, 3.033014, 13.608282], [3.141529, 3.441243, 16.260439], [4.557691, 5.077459, 15.047159], [2.43246, 5.483885, 13.591904], [-2.521927, 8.343005, 16.260219], [3.848039, 1.397102, 15.048586], [1.723761, 1.810334, 13.593322], [0.30834, 5.891535, 16.259604], [1.724304, 7.525391, 15.047925], [-0.402508, 7.935471, 13.598028], [-0.395562, 2.212345, 16.257981], [1.018001, 3.848699, 15.048051], [-1.10113, 4.254392, 13.59303], [3.848488, 7.120318, 16.26034], [0.30998, 0.169469, 15.043613], [8.093596, 0.572967, 13.596659], [6.682125, 4.66451, 16.259566], [-1.813875, 6.299026, 15.0462], [5.976448, 6.709247, 13.589932]]}}, "notes_on_the_results": {"warnings": ["Whatever its alignment is said to be, the junction has next to no gap, by HSE06's or r²SCAN's edges or at the k-points of the strained stack. Electrons can then cross between the sheets, which the stack's coarse k-mesh counts badly, so the dipole, the barriers and the type of alignment are unreliable."]}, "run_times": ["r²SCAN+rVV10 relaxation of a free sheet in VASP, on 9×9 k-points (3 atoms): 398 s on 16 vCPUs (AMD EPYC).", "r²SCAN and HSE06 bands of a free sheet in VASP, on 12×12 k-points, 2 runs (3 atoms): 122 to 125 s each on 16 vCPUs (AMD EPYC, Intel Xeon).", "r²SCAN bands of a free sheet with spin–orbit coupling in VASP, on 24×24 k-points, 2 runs (3 atoms): 206 to 272 s each on 16 vCPUs (AMD EPYC, Intel Xeon).", "r²SCAN+rVV10 relaxation of a free sheet in VASP, on 8×8 k-points (3 atoms): 341 s on 16 vCPUs (Intel Xeon).", "r²SCAN+rVV10 search for the stack's spacing in VASP, on 3×3 k-points (42 atoms): 1,630 s on 16 vCPUs (AMD EPYC).", "r²SCAN+rVV10 relaxation of the stack in VASP, on 3×3 k-points (42 atoms): 1,201 s on 16 vCPUs (AMD EPYC).", "r²SCAN+rVV10 energy and dipole of the stack in VASP, on 3×3 k-points (42 atoms): 1,009 s on 16 vCPUs (AMD EPYC).", "r²SCAN+rVV10 energy and dipole of the stack's lower sheet in VASP, on 3×3 k-points (21 atoms): 279 s on 16 vCPUs (AMD EPYC).", "r²SCAN+rVV10 energy and dipole of the stack's upper sheet in VASP, on 3×3 k-points (21 atoms): 375 s on 16 vCPUs (AMD EPYC)."]}